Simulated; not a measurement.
{"formula": "RbIF4", "space_group": "C2/c", "property": "orbital make-up of the electronic states", "method": {"name": "r²SCAN, with Löwdin's projections of the states", "program": "our DFT code", "known_error": "In our tests on 61 crystals, our DFT code and VASP agreed within 0.05 eV on a centre and 1 point on a share nine times in ten, but another choice of orbitals often changes a share by 10 to 60% of itself, and typically moves a centre by 0.1 eV, or by 0.3 for an early metal's d and 0.7 for a metal's p."}, "notes": ["Our DFT code projects the states on free atoms' orbitals, made orthogonal by Löwdin's method, and our own script averages over energy, so counts and shares are approximate.", "A shell's centre is the mean energy of the middle 80% of its filled states, over all its element's atoms, and its marks are the means around their 10% and 90% points. Its count includes its share of the bonds, so a formally empty shell has one too.", "What a shell has below the lowest energy that is counted, as in the 2s bands of N, O and F, is left out, so its count can be short.", "Energies are from the valence-band top, and states are counted down to −12 eV, or −17 for Rb 4p. A shell may have gaps between its marks, so its centre is a mean and needn't be a level. Weight in a distant band can pull a mark far out, and the centre too.", "The shares of the highest filled and the lowest empty state are means over any states that are degenerate with them. Those within 0.3 eV can differ, since a flatter band nearby can outweigh that state.", "The rest of the states lies in shells that aren't named, such as most elements' outer s, or in no orbital, as between the atoms. Most metals' empty p shells aren't projected on, so their neighbours' counts and shares take in part of that weight.", "These states are calculated without spin–orbit coupling, which would split I 5p and Rb 4p.", "The remaining notes are on the crystal's structure and ground state.", "The gap of a halide in r²SCAN is typically 25 to 35% too narrow, by our tests."], "caution": "The crystal's structure or ground state is in some doubt; see the notes after the results.", "values": {"filled_shells": {"Rb 4p": {"electrons_per_atom": 6.0, "centre_eV": -8.94, "lower_mark_eV": -9.0, "upper_mark_eV": -8.9}, "I 5p": {"electrons_per_atom": 3.0, "centre_eV": -3.33, "lower_mark_eV": -6.5, "upper_mark_eV": -0.1}, "F 2p": {"electrons_per_atom": 5.5, "centre_eV": -3.72, "lower_mark_eV": -5.9, "upper_mark_eV": -2.3}}, "shares_within_0.3_eV_of_the_valence_band_top_percent": {"I 5p": 65, "F 2p": 34, "the rest": 1}, "shares_within_0.3_eV_of_the_conduction_band_bottom_percent": {"I 5p": 61, "F 2p": 27, "the rest": 12}, "shares_of_the_highest_filled_state_percent": {"I 5p": 64, "F 2p": 35, "the rest": 1}, "shares_of_the_lowest_empty_state_percent": {"I 5p": 53, "F 2p": 26, "the rest": 21}}, "structure": {"cell": {"a": 10.698, "b": 4.763, "c": 9.466, "beta": 97.92}, "sites": [["Rb", "4e", 0, 0.245, 0.25], ["I", "4c", 0.25, 0.25, 0], ["F", "8f", 0.0611, 0.2458, 0.9272], ["F", "8f", 0.2743, 0.4514, 0.3533]], "relaxed_in": "r²SCAN", "starting_structure": "a calculated one from the Alexandria database"}, "ground_state": {"method": "r²SCAN", "program": "our DFT code", "energy_above_hull_meV_per_atom": 26, "magnetic_order": "none"}, "notes_on_the_results": {"notes": ["The highest energy at which Rb 4p holds most of the states is −8.84 eV, and the next band begins 2.25 eV above that.", "The remaining notes are on the crystal's structure and ground state.", "The crystal's relaxation moved far from the starting structure."]}, "run_times": {"this_property": ["Our DFT code, r²SCAN single point with density of states (12 atoms, 108 k-points, 1,014-point k-mesh for the density of states): 33 s on 16 vCPUs (Intel Xeon)."]}}